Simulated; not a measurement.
{"formula": "BaLa2Te3", "space_group": "P-3m1", "property": "band gap", "method": {"name": "HSE06, without phonons or spin–orbit coupling, but for the values that name the coupling", "program": "dft", "known_error": "In our tests HSE06 closed several narrow gaps, of up to 0.3 eV, and an optical one of 0.75 eV. A zero can also be false where the real crystal has a lower symmetry."}, "notes": ["The calculation keeps the crystal's symmetry, so it could miss a gap that needs orbitals or charges to order, or atoms to pair."], "values": {"band_gap_eV": 0.0, "band_gap_with_spin_orbit_eV": 0.0}, "structure": {"cell": {"a": 4.669, "c": 11.56}, "sites": [["Ba", "1a", 0, 0, 0], ["La", "2d", "1/3", "2/3", 0.3479], ["Te", "1b", 0, 0, 0.5], ["Te", "2d", "1/3", "2/3", 0.8153]], "relaxed_in": "r²SCAN+rVV10", "starting_structure": "a calculated one from the Open Quantum Materials Database"}, "ground_state": {"method": "r²SCAN+rVV10", "program": "dft", "energy_above_hull_meV_per_atom": 15, "band_gap_eV": 0.0, "band_gap_with_spin_orbit_eV": 0.0, "magnetic_order": "none"}, "notes_on_the_results": {"notes": ["When HSE06 is made self-consistent with spin–orbit coupling, there is still no gap."]}, "run_times": {"this_property": ["HSE06 single point with band energies (6 atoms, 72 k-points, bands at 6 k-points): 1.9 min on 16 vCPUs (AMD EPYC).", "r²SCAN+SOC single point with band energies (6 atoms, 144 k-points, with a search for the band edges over many further k-points): 16 s on 16 vCPUs (AMD EPYC).", "HSE06+SOC single point (6 atoms, 72 k-points): 6.0 min on 16 vCPUs (AMD EPYC).", "r²SCAN single point, 2 runs (6 atoms): 7 s (50 k-points) and 15 s (540 k-points) on 4 vCPUs (AMD EPYC).", "r²SCAN single point with band energies (6 atoms, 243 k-points, bands at 139 k-points): 29 s on 4 vCPUs (AMD EPYC).", "Together these used 2.2 vCPU-hours."]}}